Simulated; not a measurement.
{"formula": "Li2InAlTe4", "space_group": "I-4", "property": "band gap", "method": {"name": "HSE06, without phonons or spin–orbit coupling, but for the values that name the coupling", "program": "dft", "known_error": "In our tests on 150 semiconductors to which it gave 1 to 4 eV, HSE06 missed the measured gap by 0.3 eV on average, and was up to about 1 eV too narrow in ionic ones."}, "notes": ["The change that spin–orbit coupling makes to the gap is from HSE06 made self-consistent with it.", "In our tests on 16 gaps under 4 eV, HSE06 with the coupling was 0.2 eV narrower than measured on average, and it can be 1 eV narrower in an ionic crystal.", "Coordinates of k are in the reciprocal axes of the conventional cell."], "structure": {"cell": {"a": 6.399, "c": 12.169}, "sites": [["Li", "2a", 0, 0, 0], ["Li", "2c", 0, 0.5, 0.25], ["In", "2b", 0, 0, 0.5], ["Al", "2d", 0, 0.5, 0.75], ["Te", "8g", 0.2365, 0.2547, 0.8694]], "relaxed_in": "r²SCAN+rVV10", "starting_structure": "a calculated one, made by putting other elements into a structure from the Materials Project or the Crystallography Open Database and relaxing it with the learned potential PET-OMat"}, "values": {"band_gap_eV": 2.58, "gap_type": "indirect", "valence_top_at": "Γ", "conduction_bottom_at": "zone-boundary point k = (0, 0, 1)", "least_direct_gap_eV": 2.73, "least_direct_gap_at": "Γ", "band_gap_with_spin_orbit_eV": 2.32, "least_direct_gap_with_spin_orbit_eV": 2.46}, "ground_state": {"method": "r²SCAN+rVV10", "program": "dft", "energy_above_hull_meV_per_atom": 0, "band_gap_eV": 2.12, "band_gap_with_spin_orbit_eV": 1.9, "magnetic_order": "none"}, "run_times": {"this_property": ["HSE06 single point with band energies (8 atoms, 4×4×4 k-mesh, bands at 2 k-points): 93 s on 16 vCPUs (Intel Xeon).", "HSE06 single point (8 atoms, 16 k-points): 12 s on 16 vCPUs (AMD EPYC).", "HSE06+SOC single point (8 atoms, 16 k-points): 77 s on 16 vCPUs (AMD EPYC).", "Together these used 49 vCPU-minutes."]}}